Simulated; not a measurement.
{"formula": "MgCdSe2", "space_group": "I-42d", "property": "Pockels effect", "method": {"name": "r²SCAN perturbation theory for χ⁽²⁾, the Raman tensors and the Born charges, and r²SCAN+rVV10 finite displacements for the vibrations at Γ, in a clamped cell at 0 K and at low optical frequency", "program": "The DFT code, with our own scripts for combining those by Veithen, Gonze and Ghosez's formula", "known_error": "In our tests on ten bulk crystals with gaps over 1.5 eV in r²SCAN, a main entry was typically 16% from the measured one and 0.6 to 1.3 times it, but three or four times off against films of AlN and GaN, and other entries were rougher."}, "notes": ["r is in Voigt's notation, with x, y and z along a, b and c. Symmetry gives the entries that aren't listed, and all change sign in the inverted crystal.", "Each largest value is over all polarisations of the light and directions of the field. The field's sense, which isn't given, is the one that makes r positive, and its parts' signs follow that.", "A field E changes the refractive index n by −n³rE/2.", "The remaining notes are on the crystal's structure and ground state.", "The gap in r²SCAN+rVV10 is typically 20 to 30% too narrow, by our tests."], "structure": {"cell": {"a": 6.006, "c": 12.043}, "sites": [["Mg", "4a", 0, 0, 0], ["Cd", "4b", 0, 0, 0.5], ["Se", "8d", 0.2376, 0.25, 0.125]], "relaxed_in": "r²SCAN+rVV10", "starting_structure": "a calculated one from the Alexandria database"}, "values": {"largest_r_pm_per_V": 2.7, "largest_n3r_pm_per_V": 31.6, "largest_n3r_over_the_permittivity_along_the_field_pm_per_V": 3.94, "of_the_largest_r": {"light_polarised": "at θ = 59° from z and φ = 45° from x", "field": "at θ = 46° from z and φ = 45° from x", "electrons_part_pm_per_V": 2.2, "ions_part_pm_per_V": 0.51, "clamped_permittivity_along_the_field": 8.0, "vibrations_that_give_most": [{"frequency_cm-1": 71, "part_pm_per_V": 0.51, "kinetic_energy": "49% on Se, 34% on Cd and 16% on Mg"}, {"frequency_cm-1": 89, "part_pm_per_V": 0.19, "kinetic_energy": "64% on Se, 18% on Mg and 17% on Cd"}, {"frequency_cm-1": 178, "part_pm_per_V": -0.17, "kinetic_energy": "71% on Se and 27% on Cd"}]}, "r_pm_per_V": {"r63": -2.54, "r41": -2.22}, "electrons_parts_pm_per_V": {"r63": -1.92, "r41": -1.92}, "ions_parts_pm_per_V": {"r63": -0.62, "r41": -0.3}, "refractive_indices_for_light_polarised": {"across c": 2.269, "along c": 2.267}}, "ground_state": {"method": "r²SCAN+rVV10", "program": "dft", "energy_above_hull_meV_per_atom": 13, "magnetic_order": "none"}, "notes_on_the_results": {"notes": ["The electrons' response keeps r²SCAN's own gap, which is about 2.2 eV on its k-mesh, though a mesh can miss the band edges. The cell is clamped, as above its acoustic resonances, so the part that a piezoelectric strain adds is left out.", "The product n³r is largest for about the same light and field as r.", "The ratio of n³r to the clamped permittivity along the field is largest for about the same light and field as r."]}, "run_times": {"this_property": ["r²SCAN DFPT Raman tensors and χ⁽²⁾ with their ground state (8 atoms, 4×4×4 k-mesh, 6×6×6 k-mesh for the density and further k-points of its own for the field's response): 3.2 min on 16 vCPUs (Intel Xeon).", "r²SCAN+rVV10 finite-difference Γ-point phonons with their ground state (8 atoms, 75 k-points): 34 s on 16 vCPUs (Intel Xeon).", "r²SCAN DFPT permittivity and Born charges with their ground state (8 atoms, 75 k-points, further k-points of its own for the field's response): 73 s on 4 vCPUs (Intel Xeon).", "Together these used 65 vCPU-minutes."]}}